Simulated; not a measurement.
{"formula": "ZnInGaO4", "space_group": "R3m", "property": "point defect", "of": {"defect": "Ti on Zn's site"}, "method": {"name": "DD-RSH-CAM supercell at one k-point, with the atoms relaxed from where r²SCAN left them after a search in PBEsol, and corrected for its size, with r²SCAN's changes of energy in a larger supercell of 175 atoms", "program": "Our DFT code for the hybrid's energies, with VASP 6.6.1 for the search and the defect's orbitals, our DFT code for the band gap and the permittivities, and pydefect 0.10.1 for the correction", "known_error": "Only four levels of V to Ni in semiconductors were checked, which were 0.5 eV from measured ones on average and up to 1.2; those tests had no larger supercell and no relaxation in the hybrid. This method failed a later check on 3d metals on a host atom's site, though it would have passed without the cases in Ge. It missed 4 of 13 measured levels, and we allowed at most a fifth. With each missed one put at a band edge, it was off by 27% of the gap on average, and a guess of mid-gap by 28%. That leaves out 32 more, which it hadn't settled or hadn't been run for. Of the 8 in hosts other than Ge it missed 1, and was off by 19%, against that guess's 23%. Those checks against measurement, and any on this hybrid's levels in the notes, took its energies from VASP, and weren't repeated with our DFT code's, which are used here."}, "notes": ["Charges from +2 to 0 were calculated, in a supercell of 63 atoms whose images lie 9.9 Å apart. There, at one mean-value k-point, away from Γ, VASP relaxed eleven defect structures with PBEsol, and then, with r²SCAN, the best at each charge that the defect held. A relaxation stops, often at its first step in the second functional, once it is predicted to gain under 4 meV more in the first or 8 meV in the second, and that gain is counted. One that runs out of steps may have up to 50 meV left. The size correction (after Kumagai and Oba) uses a static permittivity of 9.4 to 13.0 by axis.", "Where Ti has a partly filled d or f shell, its levels are less sure, since its starting structures and spins come from semilocal functionals, and a hybrid too can misplace such a shell.", "Each charge's spin was chosen at a k-point that splits degenerate levels, and in PBEsol unless another came close there, so a higher one may be the true one. Only the nearest neighbours are listed, so longer bonds may be left out.", "In our tests on nine oxides of Zn, Cd or main-group metals, DD-RSH-CAM's gap was always wider than the measured one, by 0.7 eV on average. So this gap may be too wide, and levels may lie nearer one edge or both than is given.", "The remaining notes are on the crystal's structure and ground state.", "The gap of an oxide of Zn, Cd, In or tetravalent Sn in r²SCAN is often half the real one."], "caution": "Some of these results are doubtful; see the notes after them.", "structure": {"cell": {"a": 3.311, "c": 25.764}, "sites": [["Zn", "3a", 0, 0, 0], ["In", "3a", 0, 0, 0.2157], ["Ga", "3a", 0, 0, 0.4316], ["O", "3a", 0, 0, 0.0977], ["O", "3a", 0, 0, 0.3553], ["O", "3a", 0, 0, 0.5074], ["O", "3a", 0, 0, 0.9235]], "relaxed_in": "r²SCAN", "starting_structure": "a calculated one from the Materials Project"}, "values": {"host_band_gap_eV": 4.46, "stable_charges": [2, 1, 0], "further_charges_may_be_stable": true, "transition_levels": [{"charges": "+2/+1", "above_valence_band_eV": 4.1, "below_conduction_band_eV": 0.36}, {"charges": "+1/0", "above_valence_band_eV": null, "below_conduction_band_eV": null}], "capture_of_a_carrier": {"charge_before": 1, "captures": "hole", "zero_phonon_line_eV": 4.1, "relaxation_energy_eV": 1.43, "mean_phonon_energy_meV": 73, "huang_rhys_factor": 19.7, "classical_barrier_to_nonradiative_capture_eV": 1.25, "emission_peak_if_radiative_eV": 2.67, "emission_width_at_300_K_eV": 0.8}}, "ground_state": {"method": "r²SCAN", "program": "our DFT code", "energy_above_hull_meV_per_atom": 22, "magnetic_order": "none"}, "notes_on_the_results": {"notes": ["VASP then relaxed the perfect cell and three of the defect's structures in DD-RSH-CAM, on the same lattice. The perfect cell's atoms moved by up to 0.02 Å, which gained 0.06 eV, and the defect's structures were given the same moves beforehand. The valence-band top is the perfect cell's highest level, moved by r²SCAN's step from its k-point to the true top. The gap of 4.46 eV is DD-RSH-CAM's by our DFT code on r²SCAN's structure, plus the 0.04 eV by which relaxing widened it at the cell's k-point. DD-RSH-CAM's share of exact exchange falls from 100% at short range to 24% at long range, which is the inverse of the crystal's electronic permittivity, and is half way between at 0.3 Å. Our DFT code then relaxed each of VASP's DD-RSH-CAM supercells further, with its own PAW files, starting from VASP's spins, and sought no other spin. The hybrid's structures, energies and forces, the potentials for its size corrections and the perfect cell's moves, gain and levels are all our DFT code's. VASP's runs give only the shapes and heights of the defect's orbitals, which decide whether a state counts, and the atoms' shares of the spin.", "With r²SCAN, VASP also relaxed the states that are stable or nearly so in a larger supercell, of 175 atoms whose images lie 12.8 Å apart, and corrected them likewise. That changed their energies by −0.05 eV at +2 and −0.02 eV at +1. DD-RSH-CAM wasn't run in that cell, and its energies at those charges are given the same changes.", "As the Fermi level rises through the gap, the defect's charge goes from +2 to +1, then 0. (+2/+1) lies 4.10 eV above the valence-band top and 0.36 eV below the conduction-band bottom. (+1/0) isn't settled: at a charge of 0, a further electron may well be held like the one before it, but this method can't show by how much. It isn't known whether the defect can turn negative.", "Counting from the valence-band top, the study from r²SCAN's energies, in HSE06's gap of 3.0 eV, has (+2/+1) shallow, about 0.11 eV from the conduction-band bottom by a hydrogen-like model; (+1/0) shallow, about 0.029 eV from the conduction-band bottom by a hydrogen-like model.", "At a charge of +2, it has 4 O at 1.84 Å, where Zn had 4 O at 2.00 Å. At a charge of +1, with one unpaired electron and 96% of the atoms' spin on one Ti, it has 5 O at 1.91 to 2.24 Å, where Zn had 4 O at 2.00 Å.", "At a charge of +1 the defect can capture a hole from the valence-band top, which frees 4.10 eV. The atoms then move, by 1.8 amu^½ Å in mass-weighted distance, and give 1.43 eV to phonons, so the emission peaks at 2.67 eV. Of that relaxation, 0.39 eV is the correction for the cell's size, mostly for the ions' polarisation beyond it. The motion and its forces are only those within the cell. By the forces that set off that motion, the phonons' mean energy is 73 meV, and so the Huang–Rhys factor is 20. That makes the band 0.76 eV wide at half its height in the cold, and 0.80 eV at 300 K. The two states' parabolas cross 1.3 eV up, which is the classical barrier to capture without light. Any error in DD-RSH-CAM's gap passes into these energies. Stiff modes rule the phonons' mean energy, so the Huang–Rhys factor is a lower bound. This isn't the light of a transition within Ti's own d or f shells, which wasn't calculated. This hybrid's light wasn't checked against measurement.", "The functionals r²SCAN, HSE06 and DD-RSH-CAM agree that this defect can turn positive (a donor level), and that it is stable at a charge of +2, +1 and 0. A level counts here however deep it is, and needn't dope the crystal. Further charges may be stable in each. Of the levels that can be compared, (+2/+1) differs most: r²SCAN, HSE06 and DD-RSH-CAM put it 96%, 96% and 92% of the way up their gaps, and differ by 4% of the gap. In r²SCAN and HSE06 it is taken as shallow, with a hydrogen-like model's depth. Levels that aren't settled in DD-RSH-CAM are left out of this comparison, and the functionals may differ more on those. These results aren't independent: each hybrid starts from r²SCAN's structures and spins and tries no other charge, and r²SCAN takes HSE06's band edges."]}, "run_times": {"this_property": ["Our DFT code, r²SCAN DFPT permittivity and Born charges with their ground state (7 atoms, 256 k-points, further k-points of its own for the field's response): 12 s on 16 vCPUs (AMD EPYC).", "Our DFT code, RPA@r²SCAN dielectric matrix at one q-point with its ground state (7 atoms, 16 k-points, 732 empty bands, 150 eV screening cutoff): 9 s on 4 vCPUs (AMD EPYC).", "Our DFT code, DD-RSH-CAM single point (7 atoms, 121 k-points): 15 s on 16 vCPUs (AMD EPYC).", "Our DFT code, DD-RSH-CAM's screened stand-in single point with band energies (7 atoms, 121 k-points, bands at 3 k-points): 36 s on 16 vCPUs (AMD EPYC).", "Our DFT code, r²SCAN single point (7 atoms, 121 k-points): 4 s on 4 vCPUs (AMD EPYC).", "Our DFT code, HSE06 single point with band energies (7 atoms, 121 k-points, bands at 3 k-points): 31 s on 16 vCPUs (AMD EPYC).", "Our DFT code, r²SCAN single point with band energies (7 atoms, 432 k-points, bands at 4 k-points): 5 s on 4 vCPUs (AMD EPYC).", "Our DFT code, r²SCAN DFPT Γ-point phonons, permittivity and Born charges with their ground state (7 atoms, 256 k-points, further k-points of its own for the field's response): 15 s on 16 vCPUs (AMD EPYC).", "pydefect, finite-size charge corrections, 19 runs: 2 to 4 s each on 4 vCPUs (AMD EPYC), summing to 46 s.", "Our DFT code, DD-RSH-CAM single point of a supercell, 2 runs (63 atoms, 1 k-point): 2.3 to 3.1 min each on 4 vCPUs (Intel Xeon).", "Our DFT code, DD-RSH-CAM further relaxation of a supercell's atoms, 4 runs (63 atoms, 1 k-point): from 4.4 min (2 steps) to 27 min (spin-polarised, 3 steps) on 4 vCPUs (Intel Xeon), summing to 49 min.", "Its runs, timed or not, include those on the perfect crystal, and the semilocal search for the defect's structures."]}}